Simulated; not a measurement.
{"series": "added S (1/4 for each (1×1) cell), on bare fcc (100) faces of the class: metal", "what_changes": "the material, and with it the slab's cell and thickness", "about": "These values are gathered from the members' own records, and the series may have further members that aren't given here. A pair of members is compared in the methods that have both. The methods disagree on it if two put it in opposite orders, each by more than any stated margin, and it's otherwise too close to tell if one is within that margin. Signs are counted likewise. A percentage is null where the mean size is within the margin. Agreement between methods doesn't show that they're right.", "quantities": [{"quantity": "the mean energy of 1/2 S₂(g) → S(surface), in eV", "methods_and_checks": [{"for": ["bare Ag(100), at 3.0 per nm²", "bare Al(100), at 3.1 per nm²", "bare Au(100), at 3.0 per nm²", "bare Cu(100), at 3.9 per nm²", "bare Ir(100), at 3.4 per nm²", "bare Rh(100), at 3.5 per nm²"], "about": "r²SCAN+rVV10, on the lowest structures that a search on learned potentials and DFT's relaxations found. A mean or a change counts from the starting surface. RPBE and rev-vdW-DF2 are single points on the r²SCAN+rVV10 structures and lattice, and of those only rev-vdW-DF2 has dispersion. The cell keeps the untreated lattice, so a modified layer can be strained. Energies have no zero-point, thermal or spin–orbit terms, and none is a barrier. Against measurements, r²SCAN+rVV10 overbound atoms on metals by a mean 12% of their bonds (28% for halogens), where RPBE erred by 5%, and its shifts of levels were off by 38%. Both missed our marks."}, {"for": ["bare Ni(100), at 4.2 per nm²"], "about": "r²SCAN+rVV10, on the lowest structures that a search on learned potentials and DFT's relaxations found. A mean or a change counts from the starting surface. The cell keeps the untreated lattice, so a modified layer can be strained. Energies have no zero-point, thermal or spin–orbit terms, and none is a barrier. Against measurements, r²SCAN+rVV10 overbound atoms on metals by a mean 12% of their bonds (28% for halogens), where RPBE erred by 5%, and its shifts of levels were off by 38%. Both missed our marks."}], "members": [{"member": "bare Ag(100), at 3.0 per nm²", "note": "The added atoms lie on the surface, and break none of its back bonds.", "r²SCAN+rVV10": -1.91, "RPBE": -1.15, "rev-vdW-DF2": -1.65}, {"member": "bare Al(100), at 3.1 per nm²", "note": "Back bonds broken in the cell: 4. Added atoms that lie beneath a neighbour: 0.", "r²SCAN+rVV10": -2.69, "RPBE": -2.2, "rev-vdW-DF2": -2.63}, {"member": "bare Au(100), at 3.0 per nm²", "note": "The added atoms lie on the surface, and break none of its back bonds.", "r²SCAN+rVV10": -1.54, "RPBE": -0.85, "rev-vdW-DF2": -1.38}, {"member": "bare Cu(100), at 3.9 per nm²", "note": "The added atoms lie on the surface, and break none of its back bonds.", "r²SCAN+rVV10": -2.9, "RPBE": -2.04, "rev-vdW-DF2": -2.53}, {"member": "bare Ir(100), at 3.4 per nm²", "note": "The added atoms lie on the surface, and break none of its back bonds.", "r²SCAN+rVV10": -3.85, "RPBE": -3.03, "rev-vdW-DF2": -3.56}, {"member": "bare Ni(100), at 4.2 per nm²", "note": "The added atoms lie on the surface, and break none of its back bonds. Its own record lists a doubt.", "r²SCAN+rVV10": -3.77, "RPBE": -2.97, "rev-vdW-DF2": -3.55}, {"member": "bare Rh(100), at 3.5 per nm²", "note": "The added atoms lie on the surface, and break none of its back bonds. Its own record lists a doubt.", "r²SCAN+rVV10": -3.96, "RPBE": -3.1, "rev-vdW-DF2": -3.68}], "agreement": {"margin": 0.03, "all methods": {"on_each_member's_sign": {"agree": 7, "disagree": 0}, "on_each_pair's_order": {"agree": 19, "disagree": 1, "too_close_to_tell": 1}}, "RPBE against r²SCAN+rVV10": {"on_each_member's_sign": {"agree": 7, "disagree": 0}, "on_each_pair's_order": {"agree": 20, "disagree": 1}, "mean_difference": 0.754, "mean_absolute_difference_as_percent_of_the_mean_size": 25.6, "mean_absolute_difference_in_changes_between_members_as_percent_of_their_mean_size": 12.4}, "rev-vdW-DF2 against r²SCAN+rVV10": {"on_each_member's_sign": {"agree": 7, "disagree": 0}, "on_each_pair's_order": {"agree": 19, "disagree": 1, "too_close_to_tell": 1}, "mean_difference": 0.234, "mean_absolute_difference_as_percent_of_the_mean_size": 8.0, "mean_absolute_difference_in_changes_between_members_as_percent_of_their_mean_size": 10.2}}}, {"quantity": "the change of the work function, in eV", "methods_and_checks": [{"for": ["bare Ag(100), at 3.0 per nm²", "bare Au(100), at 3.0 per nm²", "bare Cu(100), at 3.9 per nm²", "bare Ir(100), at 3.4 per nm²", "bare Rh(100), at 3.5 per nm²"], "about": "r²SCAN+rVV10, on the lowest structures that a search on learned potentials and DFT's relaxations found. A mean or a change counts from the starting surface. RPBE and rev-vdW-DF2 are single points on the r²SCAN+rVV10 structures and lattice, and of those only rev-vdW-DF2 has dispersion. The cell keeps the untreated lattice, so a modified layer can be strained. Energies have no zero-point, thermal or spin–orbit terms, and none is a barrier. Against measurements, r²SCAN+rVV10 overbound atoms on metals by a mean 12% of their bonds (28% for halogens), where RPBE erred by 5%, and its shifts of levels were off by 38%. Both missed our marks."}, {"for": ["bare Al(100), at 3.1 per nm²"], "about": "r²SCAN+rVV10, on the lowest structures that a search on learned potentials and DFT's relaxations found. A mean or a change counts from the starting surface. RPBE and rev-vdW-DF2 are single points on the r²SCAN+rVV10 structures and lattice, and of those only rev-vdW-DF2 has dispersion. The cell keeps the untreated lattice, so a modified layer can be strained. Energies have no zero-point, thermal or spin–orbit terms, and none is a barrier. Against measurements, r²SCAN+rVV10 overbound atoms on metals by a mean 12% of their bonds (28% for halogens), where RPBE erred by 5%, and its shifts of levels were off by 38%. Both missed our marks. A rebuilt layer's shift of levels depends on the structure that its search ended in, which all the methods share. In 76 such layers a second search moved it by a mean 22% (0.24 eV) in r²SCAN+rVV10, and by up to 2 eV, with a change of sign. It moved 78 plain overlayers' shifts by a mean 4%, and seven of those by 0.05 to 0.5 eV."}, {"for": ["bare Ni(100), at 4.2 per nm²"], "about": "r²SCAN+rVV10, on the lowest structures that a search on learned potentials and DFT's relaxations found. A mean or a change counts from the starting surface. The cell keeps the untreated lattice, so a modified layer can be strained. Energies have no zero-point, thermal or spin–orbit terms, and none is a barrier. Against measurements, r²SCAN+rVV10 overbound atoms on metals by a mean 12% of their bonds (28% for halogens), where RPBE erred by 5%, and its shifts of levels were off by 38%. Both missed our marks."}], "members": [{"member": "bare Ag(100), at 3.0 per nm²", "r²SCAN+rVV10": 1.06, "RPBE": 1.02, "rev-vdW-DF2": 0.89}, {"member": "bare Al(100), at 3.1 per nm²", "r²SCAN+rVV10": 0.18, "RPBE": 0.19, "rev-vdW-DF2": 0.23}, {"member": "bare Au(100), at 3.0 per nm²", "r²SCAN+rVV10": 0.19, "RPBE": 0.19, "rev-vdW-DF2": 0.09}, {"member": "bare Cu(100), at 3.9 per nm²", "r²SCAN+rVV10": 0.71, "RPBE": 0.69, "rev-vdW-DF2": 0.6}, {"member": "bare Ir(100), at 3.4 per nm²", "r²SCAN+rVV10": -0.37, "RPBE": -0.34, "rev-vdW-DF2": -0.41}, {"member": "bare Ni(100), at 4.2 per nm²", "note": "Its own record lists a doubt.", "r²SCAN+rVV10": 0.27, "RPBE": 0.27, "rev-vdW-DF2": 0.19}, {"member": "bare Rh(100), at 3.5 per nm²", "note": "Its own record lists a doubt.", "r²SCAN+rVV10": 0.14, "RPBE": 0.14, "rev-vdW-DF2": 0.03}], "agreement": {"margin": 0.03, "RPBE against r²SCAN+rVV10": {"on_each_member's_sign": {"agree": 7, "disagree": 0}, "on_each_pair's_order": {"agree": 20, "disagree": 0, "too_close_to_tell": 1}, "mean_difference": -0.00286, "mean_absolute_difference_as_percent_of_the_mean_size": 3.4, "mean_absolute_difference_in_changes_between_members_as_percent_of_their_mean_size": 4.9}, "rev-vdW-DF2 against r²SCAN+rVV10": {"on_each_member's_sign": {"agree": 6, "disagree": 0, "too_close_to_tell": 1}, "on_each_pair's_order": {"agree": 19, "disagree": 1, "too_close_to_tell": 1}, "mean_difference": -0.08, "mean_absolute_difference_as_percent_of_the_mean_size": 22.6, "mean_absolute_difference_in_changes_between_members_as_percent_of_their_mean_size": 15.0}}}]}